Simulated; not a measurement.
{"formula": "Ba4LaTa3O12", "space_group": "Im-3m", "property": "relaxed structure and formation energy", "method": {"name": "r²SCAN", "program": "dft", "known_error": "On oxides and halides in our tests, it missed measured formation enthalpies by 0.07 eV per atom and volumes by 1% on average. Its competing phases and elements may have used any of our builds. Put on one zero, their energies agreed within 0.13 meV per atom in nine of ten, but about one magnetic run in fifty ended in another state."}, "notes": ["A learned potential took the relaxation's first steps, and DFT finished it. No distortion of lower symmetry was looked for, except any that an order of spins or orbitals brings, so the crystal may be unstable against one.", "The values with spin–orbit coupling rest on a further run, with no atom moved. All the others leave it out.", "The hull is built from a list of measured and predicted phases of these elements, in the same method. Most of those were relaxed by a learned potential and then loosely by DFT, which in a few left the potential's cell as it was.", "In our tests the cohesive energies of 22 transition metals missed by 0.4 eV per atom on average, and a compound carries its elements' errors in proportion.", "The states at the Fermi level are averaged over about 0.1 eV.", "A label such as O1 counts that element's sites, in the structure's order.", "The formation energy is relative to bcc Ba, double hcp La, bcc Ta and O₂ molecules.", "Our list of phases has no other structure of this formula, so none was compared."], "structure": {"cell": {"a": 8.447}, "sites": [["Ba", "8c", 0.25, 0.25, 0.25], ["La", "2a", 0, 0, 0], ["Ta", "6b", 0, 0.5, 0.5], ["O", "12d", 0.25, 0, 0.5], ["O", "12e", 0.2712, 0, 0]], "relaxed_in": "r²SCAN", "before_relaxation": {"source": "a calculated one from the Alexandria database", "space_group": "Im-3m", "cell": {"a": 8.517}, "sites": [["Ba", "8c", 0.25, 0.25, 0.25], ["La", "2a", 0, 0, 0], ["Ta", "6b", 0, 0.5, 0.5], ["O", "12d", 0.25, 0, 0.5], ["O", "12e", 0.2705, 0, 0]]}}, "values": {"formation_energy_eV_per_atom": -3.179, "energy_above_hull_meV_per_atom": 100, "cohesive_energy_eV_per_atom": 6.68, "band_gap_eV": 0.0, "states_at_fermi_level_per_eV_per_atom": 0.28, "unenhanced_sommerfeld_coefficient_mJ_per_K2_per_mol_of_atoms": 0.67, "density_g_per_cm3": 7.84, "volume_Å3_per_atom": 15.07, "magnetic_order": "none", "list_of_orders": [{"order": "parallel spins", "energy_meV_per_magnetic_atom": -3.6}, {"order": "no moments", "energy_meV_per_magnetic_atom": 0}], "formation_energy_with_spin_orbit_eV_per_atom": -3.179, "band_gap_with_spin_orbit_eV": 0.0, "states_at_fermi_level_with_spin_orbit_per_eV_per_atom": 0.27, "dimensions_of_bonding": 3, "is_polar": false, "nearest_neighbours_Å": {"Ta–O": 1.93, "La–O": 2.29, "Ba–O": 2.99}, "neighbours": {"Ba": "12 O at 2.99 Å [BaO₁₂ cuboctahedron]", "La": "6 O at 2.29 Å [LaO₆ octahedron]", "Ta": "6 O (2 at 1.93 and 4 at 2.11 Å) [TaO₆ octahedron]", "O1": "2 Ta at 2.11 Å (180° apart) and 4 Ba at 2.99 Å", "O2": "1 Ta at 1.93 Å, 1 La at 2.29 Å and 4 Ba at 2.99 Å"}, "shortest_distances_of_other_pairs_Å": {"Ba–La": 3.66, "Ba–Ta": 3.66}, "lowest_mixture_of_other_formulas": [{"formula": "Ba2LaTaO6", "space_group": "C2/m", "share_of_atoms": 0.5, "formation_energy_eV_per_atom": -3.376, "structure_is_from": "the Materials Project"}, {"formula": "Ba5Ta4O15", "space_group": "P-3m1", "share_of_atoms": 0.48, "formation_energy_eV_per_atom": -3.315, "structure_is_from": "the Materials Project"}, {"formula": "Ta", "space_group": "P-42_1m", "share_of_atoms": 0.02, "formation_energy_eV_per_atom": -0.01, "lies_below_the_elements_reference": true, "structure_is_from": "the Materials Project"}], "energy_above_that_mixture_meV_per_atom": 100}, "notes_on_the_results": {"notes": ["Through its 12 O, Ba shares faces with 6 Ba, 2 La and 6 Ta, and corners with 12 Ba. Through its 6 O, La shares faces with 8 Ba, and corners with 6 Ta. Through its 6 O, Ta shares faces with 8 Ba, and corners with 2 La and 4 Ta (Ta–O–Ta 180°).", "This is the lowest state found from five collinear starts. The list's distances and energies, per Ta, are from rougher runs with fewer k-points, on the structure relaxed from parallel spins. The differences below zero are too small for those runs to tell, and the lowest had no final run.", "Its Fermi level lies about 0.6 eV above a gap of about 3.4 eV, with 2 electrons between them for every 20 atoms."]}, "run_times": {"relaxation_and_ground_state": ["The learned potential PET-MAD, first guess at the structure, which DFT may not use (20 atoms): 19 s on 4 vCPUs (AMD EPYC).", "r²SCAN single point, 7 runs (20 atoms): from 10 s (4×4×4 k-mesh, light settings) to 24 s (4×4×4 k-mesh, spin-polarised, light settings) on 4 vCPUs (Intel Xeon), summing to 2.1 min.", "r²SCAN single point, 6 runs (spin-polarised): from 14 s to 42 s (both of those: 20 atoms, 7×7×7 k-mesh) on 16 vCPUs (Intel Xeon), summing to 2.1 min.", "r²SCAN relaxation, 2 runs (20 atoms, 5×5×5 k-mesh, spin-polarised, 4 steps): 11 to 13 s each on 16 vCPUs (Intel Xeon).", "r²SCAN single point with band energies (20 atoms, 6×6×6 k-mesh, bands at 47 k-points): 12 s on 16 vCPUs (Intel Xeon).", "r²SCAN single point with density of states (20 atoms, 4×4×4 k-mesh, 8×8×8 k-mesh for the density of states): 30 s on 4 vCPUs (Intel Xeon).", "r²SCAN+SOC single point with density of states (20 atoms, 4×4×4 k-mesh, 8×8×8 k-mesh for the density of states): 18 s on 16 vCPUs (Intel Xeon).", "Together these used 60 vCPU-minutes."]}}